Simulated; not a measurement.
{"formula": "RbBa2P5O15", "space_group": "Pc", "property": "an insulator's gap by GW with its levels iterated, and r²SCAN's screening held", "method": {"name": "evGW₀, starting from the crystal as relaxed in r²SCAN", "program": "VASP 6.6.1; our DFT code", "as_run": ["evGW₀, by VASP on top of our DFT code's G₀W₀, on the structure that r²SCAN relaxed in our DFT code, without spin–orbit coupling or phonons. The levels in G are iterated, while the orbitals and the screening stay r²SCAN's."], "by_quantity": ["band gap, least direct gap: evGW₀"], "in_general": "The quasiparticle levels are put back into the Green's function until they reproduce themselves, while the orbitals and the screening stay r²SCAN's. That suits s and p semiconductors, and fails where r²SCAN's bands are poor. Spin–orbit coupling and phonons are left out. On nine simple solids it missed measured gaps, with phonons' effect removed, by 0.1 eV on average and 0.4 at worst. Our DFT code calculates the first step and VASP the further cycles. Our own scripts extrapolate the first step in plane waves and k-points, add the cycles' change, and interpolate onto denser bands."}, "notes": ["evGW₀, by VASP on top of our DFT code's G₀W₀, on the structure that r²SCAN relaxed in our DFT code, without spin–orbit coupling or phonons. The levels in G are iterated, while the orbitals and the screening stay r²SCAN's."], "structure": {"cell": {"a": 8.716, "b": 7.334, "c": 13.935, "beta": 128.48}, "sites": [["Rb", "2a", 0, 0.1412, 0.0004], ["Ba", "2a", 0.1829, 0.3402, 0.3788], ["Ba", "2a", 0.5922, 0.3707, 0.2904], ["P", "2a", 0.0921, 0.3933, 0.6082], ["P", "2a", 0.3924, 0.158, 0.985], ["P", "2a", 0.4161, 0.152, 0.7836], ["P", "2a", 0.7601, 0.3456, 0.6195], ["P", "2a", 0.8058, 0.0494, 0.1866], ["O", "2a", 0.1987, 0.455, 0.1986], ["O", "2a", 0.2353, 0.2242, 0.646], ["O", "2a", 0.2953, 0.013, 0.4789], ["O", "2a", 0.3289, 0.2117, 0.8533], ["O", "2a", 0.361, 0.3239, 0.0338], ["O", "2a", 0.4242, 0.049, 0.2773], ["O", "2a", 0.5777, 0.3591, 0.4899], ["O", "2a", 0.5896, 0.2674, 0.8291], ["O", "2a", 0.621, 0.1231, 0.0555], ["O", "2a", 0.7587, 0.1634, 0.6816], ["O", "2a", 0.8112, 0.1244, 0.2882], ["O", "2a", 0.8167, 0.4961, 0.7075], ["O", "2a", 0.9364, 0.2987, 0.616], ["O", "2a", 0.979, 0.0825, 0.1922], ["O", "2a", 0.9947, 0.435, 0.4769]], "relaxed_in": "r²SCAN", "starting_structure": "a measured one from the Crystallography Open Database"}, "values": {"band_gap_by_evGW₀_in_eV": 9.17, "least_direct_gap_by_evGW₀_in_eV": 9.19}, "notes_on_the_results": {"notes": ["Band gap by evGW₀: 9.17 eV, indirect, from the zone-boundary point k = (0.5, 0.5, 0) to Γ. The least direct gap is 9.19 eV, at Γ. Other k-points, in another valley or along a flat band, lie so near an edge in energy that whether the gap is direct is too close to tell. Taken at face value, the valence band is about as high at the zone-boundary point k = (0, 0.5, 0) as at the zone-boundary point k = (0.5, 0.5, 0). Here k is in the reciprocal axes of the conventional cell.", "Between the two edge states r²SCAN gives a gap of 6.00 eV, one step of GW from it gives 8.80 and evGW₀ gives 9.17.", "One step keeps only the share Z of the correction, 0.81 at the top and 0.88 at the bottom, and iterating the levels restores part of the rest.", "Convergence: the first step is our DFT code's, extrapolated in its k-mesh and basis, with a remainder that is fitted to higher cutoffs in small cells. What the cycles add to it is VASP's, on 2 k-points with the screening cut off at 100 eV. The numerical error is about ±0.12 eV, its largest part from the first step's extrapolations."], "on_the_method": {"caveats": ["The numerical error is about ±0.12 eV, its largest part from the first step's extrapolations."], "uncertainty_of_the_calculation": {"band gap": "0.12 eV"}}}, "run_times": {"this_calculation": ["Our DFT code, G₀W₀@r²SCAN quasiparticle energies with their ground state, 2 runs (46 atoms): 41 s (2 k-points, 1,848 bands, 105 eV screening cutoff) and 2.4 min (4 k-points, 1,727 bands, 100 eV screening cutoff) on 16 vCPUs.", "Our DFT code, G₀W₀@r²SCAN quasiparticle energies with their ground state, 3 runs (46 atoms): from 52 s (8 k-points, 1,727 bands, 100 eV screening cutoff) to 2.9 min (2 k-points, 6,782 bands, 260 eV screening cutoff) on 60 vCPUs (AMD EPYC), summing to 4.7 min.", "Our DFT code, G₀W₀@r²SCAN quasiparticle energies with their ground state (46 atoms, 2 k-points, 1,727 bands, 100 eV screening cutoff): 2.6 min on 4 vCPUs (Intel Xeon).", "Our DFT code, r²SCAN single point with band energies (46 atoms, 18 k-points, bands at 1 k-point): 11 s on 16 vCPUs (AMD EPYC)."]}}